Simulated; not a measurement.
{"formula": "NaEuMnH6", "space_group": "F-43m", "property": "effective masses", "method": {"name": "r²SCAN without spin–orbit coupling or phonons, as the bare bands' conductivity masses, averaged over each edge's carriers at 300 K", "program": "The DFT code and BoltzTraP2 26.3.1", "known_error": "We have no test on magnets or on bands as narrow as its holes', whose masses depend strongly on the functional, and whose real carriers often hop as small polarons."}, "notes": ["The distance to the next band is the least at one k-point, among the states within 0.1 eV of the edge.", "The masses are averaged over magnetic domains.", "A density-of-states mass is that of one band with both spins which would hold as many carriers.", "Spin–orbit coupling on its heavy atoms can change the masses markedly.", "The moments are held in their order, which a real crystal may have lost at 300 K. Another order, even of nearly the same energy, can halve or double a heavy mass.", "Values are capped at 50 mₑ. A heavier mass is only rough, and the interpolation's noise can make it far too light.", "r²SCAN puts europium's filled 4f states too high, so the holes here may be theirs where a real crystal's aren't.", "The remaining notes are on the crystal's structure and ground state.", "r²SCAN can make the volume of a compound of divalent Eu 5% too small.", "r²SCAN puts europium's filled 4f states too high, so the real gap may be much wider than r²SCAN's.", "r²SCAN can choose the wrong magnetic order, or give one to a crystal that really has none."], "caution": "Some of these results are doubtful; see the notes after them.", "values": {"electron_mass_mₑ": 1.5, "electron_density_of_states_mass_mₑ": 1.3, "effective_density_of_conduction_states_at_300_K_per_cm3": 3.5e+19, "conduction_bottom_at": "X", "distance_to_the_next_conduction_band_of_its_spin_eV": 0.57, "distance_to_the_conduction_bottom_of_the_other_spin_eV": 0.66, "hole_mass_mₑ": "over 50", "hole_density_of_states_mass_mₑ": 34, "effective_density_of_valence_states_at_300_K_per_cm3": 4.9e+21, "valence_top_at": "X", "distance_to_the_next_valence_band_of_its_spin_eV": 0.0, "distance_to_the_valence_top_of_the_other_spin_eV": 1.57}, "structure": {"cell": {"a": 7.212}, "sites": [["Na", "4a", 0, 0, 0], ["Eu", "4b", 0.5, 0.5, 0.5], ["Mn", "4c", 0.25, 0.25, 0.25], ["H", "24g", 0.0224, 0.25, 0.25]], "relaxed_in": "r²SCAN", "starting_structure": "a calculated one, made by putting other elements into a structure from the Materials Project or the Crystallography Open Database and relaxing it with the learned potential PET-OMat"}, "ground_state": {"method": "r²SCAN", "program": "dft", "energy_above_hull_meV_per_atom": 0, "magnetic_order": "ferrimagnetic"}, "notes_on_the_results": {"notes": ["Holes, whose edge lies at X: 59 mₑ in all directions. Their density-of-states mass, that of one band with both spins which would hold as many carriers as all their valleys do, is 33.7 mₑ. At the edge's own wavevector, the next band of its spin lies 0.04 eV lower. Among the states within 0.1 eV of the edge, that vertical distance falls to zero. The other spin's edge lies about 1.57 eV lower.", "HSE06 puts the valence top at W, so the holes' masses may differ from these.", "The gap of these bands, 0.10 eV, is well under HSE06's, 1.37, so their edges may be other states than the real ones, or have other shapes.", "The real crystal may be a metal, without these band edges.", "The remaining notes are on the crystal's structure and ground state.", "A distortion to a lower symmetry strains the crystal by up to 1.0% and shifts atoms by up to 0.03 Å, which is averaged out in the structure that is given."]}, "run_times": {"this_property": ["r²SCAN single point with band energies, 5 runs (9 atoms, 432 k-points, spin-polarised): from 6 s (bands at 125 k-points) to 24 s (bands at 320 k-points) on 16 vCPUs, summing to 61 s.", "BoltzTraP2, band interpolation and Boltzmann transport (9 atoms, 10 bands, 328 irreducible k-points): 13 s on 4 vCPUs (AMD EPYC).", "Together these used 17 vCPU-minutes."]}}